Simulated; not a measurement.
{"formula": "Rh2BiSb", "space_group": "P2_1/c", "property": "Bader charges", "method": {"name": "r²SCAN, with Bader's analysis of the density", "program": "our DFT code", "known_error": "In our tests on over 100 crystals, our DFT code's and VASP's mean charges of an element differed by 0.01 e in the median, and by about 0.3 e at most, in perchlorates, where our DFT code's match a calculation with all the electrons."}, "notes": ["A Bader charge is not an oxidation state: in a salt it's usually smaller, and in an alloy it also counts how the atoms share the space.", "Our own script averages the atoms' charges, and gives any maximum of the density on a bond between two like atoms of a non-metal or metalloid to those atoms.", "Electrons between the atoms, as in an electride, count as an atom's unless the density has a maximum there.", "The values leave out spin–orbit coupling."], "values": {"mean_charges_e": {"Rh": -0.48, "Bi": 0.46, "Sb": 0.5}, "mean_basin_volumes_Å3": {"Rh": 18.4, "Bi": 23.0, "Sb": 20.4}}, "structure": {"cell": {"a": 8.092, "b": 6.997, "c": 5.665, "beta": 90.02}, "sites": [["Rh", "4e", 0.1097, 0.2347, 0.0037], ["Rh", "4e", 0.3593, 0.7378, 0.4946], ["Bi", "4e", 0.3746, 0.0878, 0.2644], ["Sb", "4e", 0.1248, 0.5776, 0.2309]], "relaxed_in": "r²SCAN", "starting_structure": "a calculated one from the Alexandria database"}, "ground_state": {"method": "r²SCAN", "program": "our DFT code", "energy_above_hull_meV_per_atom": 2, "magnetic_order": "none"}, "run_times": {"this_property": ["Our DFT code, r²SCAN single point with Bader charges (16 atoms, 288 k-points): 28 s on 16 vCPUs (AMD EPYC)."]}}